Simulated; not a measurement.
{"formula": "Cu6Zn3Sn3Se4S8", "space_group": "Cm", "property": "band gap under pressure", "method": {"name": "r²SCAN, from cells of slightly less and more volume with the shape and atoms relaxed, at 0 K", "program": "dft", "known_error": "In our tests of r²SCAN on nine mostly stiff crystals without moments, the gap's dE/d ln V was on average 1.0 eV from the measured one and its dE/dP 7 meV per GPa, though a soft crystal's error per GPa can be many times that."}, "notes": ["The slopes leave out spin–orbit coupling, which can change them.", "The remaining notes are on the crystal's structure and ground state.", "r²SCAN puts Cu's and Ag's filled d levels too high, so such a compound's gap is typically 0.6 to 1.1 eV too narrow, and can close."], "caution": "The crystal's structure or ground state is in some doubt; see the notes after the results.", "structure": {"cell": {"a": 7.799, "b": 7.742, "c": 17.033, "beta": 103.3}, "sites": [["Cu", "4b", 0, 0.2345, 0], ["Cu", "4b", 0.1628, 0.2498, 0.3289], ["Cu", "4b", 0.3354, 0.2361, 0.6698], ["Zn", "2a", 0.1785, 0, 0.8422], ["Zn", "2a", 0.507, 0, 0.5133], ["Zn", "2a", 0.8412, 0, 0.1723], ["Sn", "2a", 0.0023, 0, 0.5086], ["Sn", "2a", 0.3323, 0, 0.1702], ["Sn", "2a", 0.6662, 0, 0.8401], ["Se", "2a", 0.2189, 0, 0.4168], ["Se", "2a", 0.5495, 0, 0.0791], ["Se", "2a", 0.695, 0, 0.4161], ["Se", "2a", 0.8852, 0, 0.7499], ["S", "2a", 0.0335, 0, 0.084], ["S", "2a", 0.3686, 0, 0.7529], ["S", "4b", 0.0493, 0.2551, 0.5973], ["S", "4b", 0.2141, 0.2437, 0.9275], ["S", "4b", 0.3772, 0.2565, 0.2578]], "relaxed_in": "r²SCAN", "starting_structure": "a calculated one from the Materials Project"}, "values": {"gap_slope_with_pressure_meV_per_GPa": 35.9, "gap_slope_with_log_volume_eV": -2.6, "least_direct_gap_slope_with_log_volume_eV": -2.6, "hydrostatic_bulk_modulus_GPa": 72.6}, "ground_state": {"method": "r²SCAN", "program": "dft", "energy_above_hull_meV_per_atom": 18, "band_gap_eV": 0.19, "band_gap_with_spin_orbit_eV": 0.19, "magnetic_order": "none"}, "notes_on_the_results": {"notes": ["With 1% less and more volume (steps of 0.01 in ln V), and the shape and atoms relaxed, the pressure changes by +0.74 and −0.71 GPa, which is a bulk modulus of 72.6 GPa. Each 1% of volume changes a by 0.31%, b by 0.36% and c by 0.33%, and the angles too.", "The r²SCAN gap changes by +26 meV when squeezed and by −26 meV when stretched, so dE/d ln V is −2.60 eV and dE/dP is 35.9 meV per GPa.", "The gap stays direct, so the least direct gap has nearly the same slope.", "The remaining notes are on the crystal's structure and ground state.", "The ground state's band edges weren't searched for again with spin–orbit coupling, so its gap with that may be too wide."]}, "run_times": {"this_property": ["r²SCAN relaxation in a fixed cell, 7 runs (24 atoms, 80 k-points): from 46 s (3 steps) to 3.4 min (5 steps) on 16 vCPUs (AMD EPYC), summing to 12 min.", "r²SCAN single point with band energies, 3 runs (24 atoms, 48 k-points, bands at 106 k-points): 58 to 81 s each on 16 vCPUs (AMD EPYC), summing to 3.6 min.", "Together these used 4.3 vCPU-hours."]}}